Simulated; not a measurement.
{"formula": "CaCu5", "space_group": "P6/mmm", "property": "Bader charges", "method": {"name": "r²SCAN, with Bader's analysis of the density", "program": "our DFT code", "known_error": "In our tests on over 100 crystals, our DFT code's and VASP's mean charges of an element differed by 0.01 e in the median, and by about 0.3 e at most, in perchlorates, where our DFT code's match a calculation with all the electrons."}, "notes": ["A Bader charge is not an oxidation state: in a salt it's usually smaller, and in an alloy it also counts how the atoms share the space.", "Our own script averages the atoms' charges, and gives any maximum of the density on a bond between two like atoms of a non-metal or metalloid to those atoms.", "Electrons between the atoms, as in an electride, count as an atom's unless the density has a maximum there."], "structure": {"cell": {"a": 5.055, "c": 3.996}, "sites": [["Ca", "1a", 0, 0, 0], ["Cu", "2c", "1/3", "2/3", 0], ["Cu", "3g", 0.5, 0, 0.5]], "relaxed_in": "r²SCAN", "starting_structure": "a calculated one from the Materials Project"}, "values": {"mean_charges_e": {"Ca": 1.4, "Cu": -0.28}, "mean_basin_volumes_Å3": {"Ca": 13.2, "Cu": 15.1}}, "ground_state": {"method": "r²SCAN", "program": "our DFT code", "energy_above_hull_meV_per_atom": 0, "magnetic_order": "none"}, "run_times": {"this_property": ["Our DFT code, r²SCAN single point with Bader charges (6 atoms, 1,300 k-points): 8 s on 4 vCPUs (AMD EPYC)."]}}